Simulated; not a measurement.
{"formula": "Cu2HgSnSeS3", "space_group": "Cm", "property": "Seebeck coefficient against doping and temperature", "of": {"carriers": "holes"}, "method": {"name": "Boltzmann equation at a constant relaxation time, on r²SCAN's bands with spin–orbit coupling", "program": "The DFT code and BoltzTraP2 26.3.1", "known_error": "In our tests on six undoped semimetals at 300 K, it had the wrong sign in four, and missed the measured coefficients by 9 to 177 μV/K. In later tests with the DFT code on ScAs and WSi₂, whose bands overlap by over 1 eV, it had the right signs, and missed their small coefficients by up to 7 μV/K. In our tests on 18 doped crystals with gaps under 1 eV in r²SCAN, it missed 76 measured coefficients by 24 μV/K in the median, and nine in ten by under 100."}, "notes": ["BoltzTraP2 interpolated the bands from 561 k-points that symmetry leaves distinct, and misses further points near the edges by about 2 meV.", "The undoped values hang on the gap, and the coefficient above all on the assumption that electrons and holes have the same relaxation time.", "Each mass is that of one parabolic band with as many holes and the same conductivity or Seebeck coefficient. Those are of the holes alone, and count the undoped crystal's own among them.", "The values without an axis are for grains of all orientations side by side. In so low a symmetry the axes are the conductivity's principal ones, which are found anew at each doping and temperature.", "While one sign of carrier conducts, the coefficient depends on how the relaxation time changes with energy, and not on its length. The second set of values has scattering in proportion to the density of states, which in doped crystals missed measurements by more, nearly always falling short, and sometimes had the wrong sign.", "Doping only moves the Fermi level in the static crystal's bands, which is crude at 10²¹ per cm³. Phonon drag and polarons are left out, and whether the crystal can be so doped or so heated isn't calculated.", "The remaining notes are on the crystal's structure and ground state.", "r²SCAN puts Cu's and Ag's filled d levels too high, so such a compound's gap is typically 0.6 to 1.1 eV too narrow, and can close."], "caution": "Some of these results are doubtful; see the notes after them.", "structure": {"cell": {"a": 7.993, "b": 7.996, "c": 6.811, "beta": 125.59}, "sites": [["Cu", "4b", 0, 0.2354, 0], ["Hg", "2a", 0.4927, 0, 0.4815], ["Sn", "2a", 0.9855, 0, 0.4834], ["Se", "2a", 0.3779, 0, 0.7762], ["S", "2a", 0.8892, 0, 0.7654], ["S", "4b", 0.351, 0.2607, 0.2053]], "relaxed_in": "r²SCAN", "starting_structure": "a calculated one from the Open Quantum Materials Database"}, "values": {"net_doping_per_cm3": [1e+18, 1e+19, 1e+20, 1e+21], "seebeck_coefficient_microvolt_per_K": {"300 K": [-50, 172, 200, 68], "600 K": [-45, 12, 238, 124], "900 K": [-46, -23, 174, 163]}, "seebeck_coefficient_with_scattering_by_density_of_states_microvolt_per_K": {"300 K": [-80, -142, -95, 35], "600 K": [-50, -65, -136, 20], "900 K": [-39, -45, -90, -67]}, "seebeck_coefficient_by_axis_microvolt_per_K": {"best conducting": {"300 K": [-61, 155, 198, 68], "600 K": [-57, -8, 249, 126], "900 K": [-61, -41, 198, 166]}, "second": {"300 K": [-59, 211, 192, 66], "600 K": [-47, 40, 228, 123], "900 K": [-32, -4, 159, 166]}, "third": {"300 K": [-25, 148, 214, 69], "600 K": [-29, 9, 236, 123], "900 K": [-44, -21, 162, 157]}}, "conductivity_over_relaxation_time_1e18_per_ohm_m_s": {"300 K": [0.49, 0.47, 2.9, 27], "600 K": [1.8, 1.6, 3.1, 26], "900 K": [3.6, 3.5, 3.9, 24]}, "conductivity_over_relaxation_time_by_axis_1e18_per_ohm_m_s": {"best conducting": {"300 K": [0.6, 0.54, 3.3, 30], "600 K": [2.1, 1.8, 3.4, 29], "900 K": [4.0, 3.8, 4.2, 27]}, "second": {"300 K": [0.44, 0.49, 3.1, 27], "600 K": [1.7, 1.5, 3.2, 26], "900 K": [3.5, 3.3, 4.0, 24]}, "third": {"300 K": [0.43, 0.39, 2.3, 24], "600 K": [1.7, 1.5, 2.7, 23], "900 K": [3.4, 3.2, 3.6, 21]}}, "undoped_seebeck_coefficient_microvolt_per_K": {"300 K": -71, "600 K": -50, "900 K": -49}, "undoped_seebeck_coefficient_with_scattering_by_density_of_states_microvolt_per_K": {"300 K": -70, "600 K": -48, "900 K": -38}, "undoped_seebeck_coefficient_by_axis_microvolt_per_K": {"best conducting": {"300 K": -78, "600 K": -61, "900 K": -63}, "second": {"300 K": -77, "600 K": -52, "900 K": -35}, "third": {"300 K": -56, "600 K": -35, "900 K": -47}}, "undoped_conductivity_over_relaxation_time_1e18_per_ohm_m_s": {"300 K": 0.55, "600 K": 1.8, "900 K": 3.7}, "undoped_conductivity_over_relaxation_time_by_axis_1e18_per_ohm_m_s": {"best conducting": {"300 K": 0.67, "600 K": 2.1, "900 K": 4.1}, "second": {"300 K": 0.49, "600 K": 1.7, "900 K": 3.5}, "third": {"300 K": 0.48, "600 K": 1.7, "900 K": 3.4}}, "undoped_carriers_of_each_sign_per_cm3": {"300 K": 1.7e+18, "600 K": 8.7e+18, "900 K": 2.3e+19}, "fermi_level_below_the_valence_band_top_eV": {"300 K": [-0.08, -0.04, 0.03, 0.17], "600 K": [-0.15, -0.12, -0.02, 0.15], "900 K": [-0.21, -0.2, -0.09, 0.12]}, "conductivity_mass_in_electron_masses": {"300 K": [0.96, 0.96, 0.98, 1.0], "600 K": [1.0, 1.0, 1.0, 1.1], "900 K": [1.1, 1.1, 1.1, 1.2]}, "seebeck_mass_in_electron_masses": {"300 K": [2.0, 2.0, 2.1, 2.3], "600 K": [2.2, 2.2, 2.3, 2.4], "900 K": [2.3, 2.3, 2.3, 2.4]}, "highest_power_factor_over_relaxation_time_1e10_W_per_m_K2_s": {"300 K": 14, "600 K": 40, "900 K": 64}, "doping_at_that_power_factor_per_cm3": {"300 K": 4e+20, "600 K": 9e+20, "900 K": 1e+21}, "seebeck_coefficient_at_that_power_factor_microvolt_per_K": {"300 K": 119, "600 K": 129, "900 K": 163}, "gap_of_these_bands_eV": 0.03}, "ground_state": {"method": "r²SCAN", "program": "dft", "energy_above_hull_meV_per_atom": 26, "magnetic_order": "none"}, "notes_on_the_results": {"notes": ["The undoped crystal's own electrons and holes change the coefficient by 10 μV/K or more up to 10¹⁹ per cm³ at 300 K, up to 10²⁰ at 600 K and up to 10²⁰ at 900 K, and the second set's often at heavier doping and lower temperature too. Those values, of which some even have their sign reversed, hang on the gap, and on giving electrons and holes the same relaxation time. r²SCAN usually makes a gap too narrow. HSE06 gives these bands a gap of 0.62 eV.", "The bands have a gap of 0.03 eV, against a gap or overlap of under 0.05 eV without spin–orbit coupling. A narrow gap or an overlap can change much with the method, and these results with it.", "Within 0.3 eV of their top, the valence bands have maxima at a point near k = (0.01, 0.04, −0.01) (one valley), at Γ (one valley, 0.14 eV lower) and at the zone-boundary point k = (1, 0, −0.5) (one valley, 0.30 eV lower). Here k is in the reciprocal axes of the conventional cell. Valleys with a barrier of under 15 meV between them count as one.", "If the real crystal has a gap, even HSE06 may leave it too narrow or closed, since the structure was relaxed without one, which can move the bonds that set it.", "The highest power factor is sought among the dopings of 10¹⁷ to 10²¹ per cm³ that give the coefficient the carriers' own sign, and leave the Fermi level within 0.5 eV of the gap. At 900 K it is still rising at one of those limits."]}, "run_times": {"this_property": ["r²SCAN+SOC single point with band energies, 4 runs (8 atoms, 288 k-points): from 37 s (bands at 40 k-points) to 91 s (bands at 260 k-points) on 16 vCPUs (AMD EPYC), summing to 4.4 min.", "BoltzTraP2, band interpolation and Boltzmann transport (8 atoms, 10 bands, 561 irreducible k-points): 29 s on 4 vCPUs (AMD EPYC).", "BoltzTraP2, band interpolation and search for valleys (8 atoms, 10 bands, 561 irreducible k-points): 27 s on 4 vCPUs (AMD EPYC).", "Together these used 75 vCPU-minutes."]}}